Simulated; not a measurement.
{"fragment": "Rh(cyclo[CCHCHCHCH])(C2H4)2", "formula": "RhC9H12", "face": "MnP-type RhSi(011)", "about": "Part of a network of reactions for the thermal atomic layer deposition of RhSi on itself. The slab was cut from the crystal at rev-vdW-DF2's lattice (a = 5.570, b = 3.107, c = 6.393 Å), and is 7.0 Å thick, with its lowest 50% of atoms held and Si outermost. In rev-vdW-DF2 it had the lowest surface energy of 38 endings of 9 low-index faces that aren't polar, each in its smallest cell, at chemical potentials midway between those of the film's equilibria with its two neighbouring solids. In rev-vdW-DF2's tests of this slab with Cl, CO and an adatom, a finer k-mesh than the energies' moved an energy of adsorption by up to 0.02 eV (1.2%), and more held layers by 0.05 eV (3.8%), where the percentages are of those energies' mean size. The film is taken to be this form of the crystal, though it may grow in another, or be amorphous.", "method": "Plane-wave PAW DFT. rev-vdW-DF2 made the structures and vibrations, from starts that learned potentials proposed, and r²SCAN+rVV10, optB88-vdW and RPBE are single points on those structures. optB88-vdW is close kin to rev-vdW-DF2, so their agreement shows little, and RPBE has no dispersion, so it binds large fragments too weakly. A star marks what is adsorbed. Each fragment is alone in its cell on a clean face, where a film that grows is crowded and rough. Energies are electronic, with no zero-point energy unless they say so. The slab is Rh48Si48, with its lowest 48 atoms held, in a cell of 1.58 nm² by 25 Å, with a dipole correction. Its k-mesh is 2×2 shifted for structures and 2×2 shifted for energies, which are extrapolated from a Gaussian smearing of 0.2 eV. Each energy had a search for lower electronic states. rev-vdW-DF2's also tested for a magnet, and the other methods have spin only where it found one. Free molecules and solids were relaxed in rev-vdW-DF2 too, in cells and meshes of their own, and each method has one cutoff for them and the slab. Atoms count as bonded within 1.22 times the sum of their covalent radii plus 0.1 Å, and hollows of different stacking aren't told apart. Wavenumbers are with the slab held still, so by the reduced mass the stretch of a bond to one of its atoms is too low, by up to about half where that atom is much the lighter.", "search": "The learned potential PET-MAD relaxed 112 starts, which were made by docking it at random sites. It then tried 96 changes to the lowest. Another learned potential relaxed 144 more starts. DFT relaxed 4 of the proposed structures.", "known_errors": ["Against 9 binding energies of H, O and small molecules on Ru, Rh and Ir, derived from measurements, the mean absolute error was 0.33 eV (29% of the mean size) in rev-vdW-DF2, 0.49 (43%) in r²SCAN+rVV10, 0.33 (29%) in optB88-vdW and 0.29 (25%) in RPBE. In rev-vdW-DF2, all of them were too strong. RPBE's error is mostly that of NH₃ and two alkanes, which it binds too weakly or not at all. In rev-vdW-DF2, 7 differences between them of over 0.2 eV (0.61 on average) were 25% off, and 100% had the right sign. So rev-vdW-DF2 missed our pass mark (0.2 eV and 25%, with differences under 50% off and 85% right in sign). Trends between faces are barely tested. No measured case had a halogen, a precursor or a large ligand, or was on Mo or a compound.", "In all 26 whole reactions that were checked against tabulated enthalpies (of metal halides, carbonyls and RuO₄), all four methods put the way from the gaseous precursor to the film too far uphill, by a mean 1.6 to 1.9 eV a molecule (47% to 57% of the mean size). Their spread doesn't show this error, and how it's shared among the steps is unknown.", "A random 75 early fragments were searched again, about three times as hard and from another seed. In rev-vdW-DF2 that found a state over 0.1 eV lower (3% of a mean formation energy) in 6 of them, by at most 0.8 eV. The larger ones among them had had about 50 to 65 starts on PET-MAD, where later ones have 112."], "first_starts_that_became_something_else_on_PET-MAD": {"Rh(cyclo[CCHCHCHCH])(C2H4)* + C2H4*": 8, "Rh(C2H4)2* + cyclo[CCHCHCHCH]*": 7, "Rh(cyclo[C(CH2CH2)CHCHCHCH])(C2H4)*": 4, "RhH(cyclo[CCHCCHCH])(C2H4)* + C2H4*": 1}, "formation_energy_eV": {"reaction": "Rh(solid) + 9 CH4(g) → Rh(cyclo[CCHCHCHCH])(C2H4)2* + 12 H2(g)", "rev-vdW-DF2": 8.67, "r²SCAN+rVV10": 9.63, "optB88-vdW": 8.65, "RPBE": 11.69, "range": "3.04 eV, 31% of their mean size (0.98 eV without RPBE)", "signs": "agree"}, "in_rev-vdW-DF2": {"bonded": "Rh to 2 Rh and 2 Si; C to 1 Rh (×2); C to 1 Si", "bonds_to_the_slab_Å": {"Rh1–Si(s)": [2.35, 2.42], "Rh1–Rh(s)": [2.79, 2.87], "C14–Rh(s)": [2.27], "C15–Rh(s)": [2.29], "C17–Si(s)": [2.04]}, "own_bonds_Å": {"Rh1–C2": 2.23, "Rh1–C5": 2.25, "C2–C5": 1.4, "Rh1–C8": 2.27, "Rh1–C11": 2.16, "C8–C11": 1.42, "Rh1–C14": 2.14, "C14–C15": 1.45, "C15–C17": 1.5, "C17–C19": 1.45, "C14–C21": 1.46, "C19–C21": 1.39}, "bader_charge_e": -0.9, "bader_charges_e": {"Rh1": -0.01, "C2": -0.11, "C5": -0.1, "C8": -0.14, "C11": -0.09, "C14": -0.2, "C15": -0.11, "C17": -0.47, "C19": -0.05, "C21": -0.08}, "work_function_eV": {"clean": 4.84, "with_it": 4.25}, "d_band_centre_of_the_bonded_atoms_when_clean_eV": -2.07, "largest_move_of_a_slab_atom_Å": 0.25, "wavenumbers_cm-1": "63 72 82 107 134 141 151 173 179 210 225 239 263 296 304 325 340 417 464 579 607 653 694 704 709 769 792 807 816 821 861 886 894 911 927 935 939 946 973 1025 1075 1141 1168 1181 1186 1210 1231 1246 1342 1407 1410 1422 1472 1490 3016 3021 3024 3027 3029 3046 3066 3096 3096 3115 3116 3117", "poses_and_their_eV_above_it_on_the_structures_mesh": [["Rh to 2 Rh and 2 Si; C to 1 Rh (×2); C to 1 Si", 0.0], ["Rh to 2 Rh and 1 Si; C to 1 Si (×3)", 0.12], ["Rh to 1 Rh and 1 Si; C to 1 Si (×3)", 0.19], ["Rh to 2 Rh; C to 1 Si (×3)", 0.37]], "structure_Å": "Rh1 0.00 0.00 1.73; C2 -1.98 0.52 2.63; H3 -2.15 -0.21 3.43; H4 -2.77 0.57 1.87; C5 -1.13 1.61 2.82; H6 -1.28 2.52 2.23; H7 -0.60 1.75 3.76; C8 -0.15 -1.99 2.81; H9 0.49 -2.78 2.40; H10 -1.18 -2.30 2.97; C11 0.42 -0.97 3.62; H12 1.49 -0.97 3.82; H13 -0.19 -0.50 4.39; C14 2.09 -0.28 1.38; C15 2.90 -1.47 1.49; H16 2.47 -2.44 1.75; C17 4.28 -1.09 1.93; H18 4.83 -1.73 2.62; C19 4.22 0.35 2.13; H20 5.05 0.96 2.48; C21 2.98 0.83 1.74; H22 2.66 1.86 1.90; Rh(s) 1.25 -0.37 -0.73; Rh(s) -1.46 0.56 -0.68; Si(s) -0.82 -1.59 0.22; Si(s) 0.48 1.81 0.21; Rh(s) 3.19 -2.38 -0.60; Si(s) 5.26 -1.22 0.15"}, "notes_on_the_results": {"doubts": ["It has a ring that lies on the slab, and holds its Rh by only one carbon, so it's well on the way to splitting."]}, "run_times": ["a search for a fragment's poses with the learned potential PET-MAD (118 atoms): 912 s on 16 vCPUs (AMD EPYC).", "relaxations with a learned potential, and not DFT (118 atoms): 37 s on one shared H100.", "rev-vdW-DF2 relaxation of a slab, 5 runs (96 to 118 atoms): 34 to 540 s each on 16 vCPUs (AMD EPYC).", "rev-vdW-DF2 single point on a slab, with a search for lower electronic states, 3 runs (96 to 118 atoms): 30 to 265 s each on 16 vCPUs (AMD EPYC).", "r²SCAN+rVV10 single point on a slab, with a search for lower electronic states, 2 runs (96 to 118 atoms): 138 to 149 s each on 16 vCPUs (AMD EPYC).", "optB88-vdW single point on a slab, with a search for lower electronic states, 2 runs (96 to 118 atoms): 26 to 58 s each on 16 vCPUs (AMD EPYC).", "RPBE single point on a slab, with a search for lower electronic states, 2 runs (96 to 118 atoms): 19 to 106 s each on 16 vCPUs (AMD EPYC, Intel Xeon).", "rev-vdW-DF2 force constants of an adsorbate by finite differences in the DFT code, 4 runs (118 atoms): 592 to 965 s each on 16 vCPUs (AMD EPYC, Intel Xeon)."]}